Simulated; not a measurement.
{"formula": "C8H24O12Si8", "space_group": "R-3", "property": "lattice thermal conductivity", "of": {"temperature_K": 600}, "method": {"name": "the phonons' Boltzmann equation with three-phonon, four-phonon and isotope scattering, and wave-like tunnelling between branches, on forces from r²SCAN+rVV10", "program": "The DFT code, phono3py 4.13 and FourPhonon 1.3, with our own scripts for the force constants", "known_error": "In our tests near 300 K, some in PBEsol, crystals that were too anharmonic for this method or had imaginary modes came out at 0.3 to 4 times the measured value."}, "notes": ["An element's sites are numbered in the order in which the structure lists them.", "Wavevectors q are in the reciprocal axes of the conventional cell.", "The remaining notes are on the crystal's structure and ground state.", "In a crystal of molecules, the gap in r²SCAN+rVV10 was typically 35 to 45% narrower than by G₀W₀ in our tests."], "caution": "Some of these results are doubtful; see the notes after them.", "structure": {"cell": {"a": 12.199, "c": 12.738}, "sites": [["H", "18f", 0.0129, 0.2775, 0.1717], ["H", "18f", 0.018, 0.9267, 0.6129], ["H", "18f", 0.0266, 0.249, 0.5007], ["H", "18f", 0.0357, 0.611, 0.0495], ["Si", "6c", 0, 0, 0.2127], ["Si", "18f", 0.0156, 0.7987, 0.0708], ["C", "6c", 0, 0, 0.3567], ["C", "18f", -0.0041, 0.3017, 0.5502], ["O", "18f", 0.0173, 0.884, 0.1696], ["O", "18f", 0.0836, 0.5326, 0.6601]], "relaxed_in": "r²SCAN+rVV10", "starting_structure": "a measured one from the Crystallography Open Database"}, "values": {"conductivity_W_per_m_K": null}, "ground_state": {"method": "r²SCAN+rVV10", "program": "dft", "energy_above_hull_meV_per_atom": 20, "magnetic_order": "none"}, "notes_on_the_results": {"notes": ["The conductivity isn't settled, since the calculation gives its phonons a mean width of 75.0% of their frequencies, counting none as over 100%, which is too wide for the method, whose limit is 8%. That width may be the method's error, since the crystal has stiff bonds, with phonons up to 3134 cm⁻¹, and where such bonds swing, as in a molecular ion, this method can overstate four-phonon scattering. Without four-phonon scattering, whose calculated rates are unsure once they are so high, the mean width would be 7.9%. The fitted force constants give no imaginary phonon.", "The mesh of phonons is too coarse for it. Much of the heat would pass by tunnelling between modes, which this method overestimates in a crystal of weakly bound layers, chains or molecules. The solution itself came to 4.65 W/(m K), as a mean over directions. That and the figures below may be far off, and count as no values. In our tests, crystals that were too anharmonic mostly came out at 0.4 to 0.9 times their measured conductivities, but CuI at 4 times. The force constants were fitted to the forces in 48 randomly displaced supercells, with Born charges found by perturbation theory with r²SCAN.", "By direction, the solution came to 4.75 W/(m K) in the plane of a and b, and 4.45 along c. The lowest isn't settled, since much of it is tunnelling between modes, which this method overestimates across weakly bound layers or chains. The middle principal value, 4.75, may be too high, since 100% of it is tunnelling between modes, which this method overestimates across weakly bound chains or molecules.", "The heat capacity is 2.63 MJ/(m³ K). In displacements as large as classical thermal motion's, the cubic forces are 21% of the harmonic ones. The strongest bonds set that figure, which says little of a loosely held atom. Over all the modes, most of which carry little heat, the phonons' widths are on average 75.0% of their frequencies, and would be 7.9% without four-phonon scattering. Four-phonon collisions make 57% of the scattering of those that carry the heat.", "Half of the heat is carried by phonons below 18 cm⁻¹, and nine tenths below 1139, in a spectrum that reaches 3134 and whose widest gap runs from 1451 to 3027. Half is carried by free paths of over 0.48 nm, in modes that hold 0.09% of the heat capacity. Half is carried by phonons that are faster than 2.0 km/s, and half by those that live longer than 0.36 ps. These medians follow whichever modes still carry the heat, so more scattering can raise them.", "By frequency, in steps of 200 cm⁻¹ from zero, the shares of the heat are 76, 4, 1, 1, 1 and 17%. By branch, counted from the lowest at each wavevector, the first 6 carry 60, 3, 5, 2, 1 and 1%, and the other 150 together 29%.", "These are the 8 modes with the largest shares of the heat on this mesh of 225 wavevectors, each with its number of equivalent wavevectors, its frequency, speed and lifetime, and their joint share: branch 1 at q = (1/5, 0, 0), ×6, 13 cm⁻¹, 2.5 km/s, 2.3 ps, 42.6%; branch 1 at q = (1/5, 1/5, 0), ×6, 19 cm⁻¹, 1.6 km/s, 0.67 ps, 4.4%; branch 1 at q = (0, 1/5, 1/3), ×6, 13 cm⁻¹, 1.5 km/s, 0.36 ps, 2.8%; branch 1 at q = (1/5, 0, 1/3), ×6, 15 cm⁻¹, 1.6 km/s, 0.28 ps, 2.6%; branch 3 at q = (1/5, 0, 0), ×6, 21 cm⁻¹, 3.2 km/s, 0.07 ps, 2.0%; branch 1 at q = (2/5, −1/5, 1/3), ×6, 18 cm⁻¹, 2.0 km/s, 0.16 ps, 1.6%; branch 106 at q = (2/5, 2/5, 0), ×6, 1136 cm⁻¹, 1.5 km/s, 0.39 ps, 1.0%; branch 3 at q = (0, 0, 1/3), ×2, 24 cm⁻¹, 2.3 km/s, 0.10 ps, 0.8%. The modes nearest Γ also stand for the longer waves that the mesh misses, so their shares, and those of the lowest frequencies, depend on the mesh. The four-phonon rates are sampled at random, so the lifetime and share of a mode that is scattered mostly that way can be far off.", "It would be 3% higher without four-phonon scattering, the same with one isotope of each element, and the same by relaxation times. Tunnelling between modes gives 100% of it, or 4.6 W/(m K), which is left out of the shares of the heat above. In grains of 100 nm, whose walls scatter every phonon, it is 4.65 W/(m K), or 100% as much. That includes 4.6 W/(m K) of tunnelling, which was calculated again with the walls' scattering added to the modes' widths. Of the heat in those grains, tunnelling aside, half is carried below 18 cm⁻¹ and nine tenths below 1140, and the lowest three branches carry 66%. Tunnelling isn't calculated again for the mean values without four-phonon scattering and with one isotope of each element, but is held at 4.6 W/(m K).", "By the fitted force constants, the lowest optical mode at Γ is 31 cm⁻¹, with 42% of its kinetic energy on O (24% on O2 and 18% on O1), 29% on C (16% on C2 and 13% on C1), 17% on Si (13% on Si2) and 12% on H; and the lowest mode of the waves that double the cell, at q = (1/2, 0, 1/2), is 18 cm⁻¹, with 39% of its kinetic energy on O (23% on O2 and 15% on O1), 38% on Si (30% on Si2) and 18% on C (13% on C2). Under 40 cm⁻¹ the fit can be off by tens of cm⁻¹, and can hide a weak instability. A mode can be low because its atoms are heavy, so these shares needn't show which atom is held most loosely.", "At 600 K its phonons are strongly damped. Heat then also shifts their frequencies, which is left out, and can change the value by a third or more. The widths and the four-phonon share may be too high, and the conductivity too low, since the crystal has stiff bonds, with phonons up to 3134 cm⁻¹, and where such bonds swing, as in a molecular ion, this method can overstate four-phonon scattering. Hydrogen's zero-point motion is large, and its effect on the force constants is left out. In our test, r²SCAN gave LiH 1.5 times its measured conductivity, and NaH 3 times a pressed pellet's.", "In its harmonic spectrum, by frozen waves, a mode at Γ or on the zone's boundary is too soft, beside the calculation's noise, to be sure of its frequency or that it's real."]}, "run_times": {"this_property": ["Drawing of randomly displaced supercells: 5 s on 4 vCPUs (AMD EPYC).", "r²SCAN+rVV10 single point, 52 runs: from 11 s (208 atoms, 1 k-point) to 37 s (260 atoms, 4 k-points) on 16 vCPUs, summing to 18 min.", "r²SCAN DFPT permittivity and Born charges with their ground state (52 atoms, 3×3×3 k-mesh, further k-points of its own for the field's response): 23 s on 16 vCPUs (Intel Xeon).", "phono3py and FourPhonon, phonon Boltzmann transport with three-phonon scattering and randomly sampled four-phonon processes, after a fit of force constants to given forces (52 atoms, 225 three-phonon q-points): 26 min on 16 vCPUs (AMD EPYC).", "Together these used 12 vCPU-hours."]}}